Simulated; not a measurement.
{"material": "amorphous SiO₂/largely crystalline HfO₂ with an oxide layer of 75% Nb and 25% Th", "family": "dipole layers between amorphous silica and largely crystalline hafnia", "design": {"dopant": "Nb", "codopant": "Th", "share": 25}, "added_cations_1e14_per_cm2": {"Nb": 5.44, "Th": 1.81}, "method": "Learned potentials made this structure. NEP89 quenched the two films, and PET-MAD relaxed them, and then, with every mass set to 25 u, melted the middle of the stack at 5000 K, held it at 3200 K for 4.5 ps, cooled it to 1400 K in 9 ps and then to 100 K, and relaxed it. r²SCAN at 500 eV (PAW, Γ point, dipole correction) then relaxed it for up to 12 steps, towards 0.12 eV/Å. Atoms tagged 0 stayed where the potentials put them, and those tagged 2 moved as one body. The undoped stacks' and crystalline oxides' values were calculated beforehand in the DFT code, with the same PAW files. A threshold shift is the vacuum step of a blank, which is the same stack with a layer of HfO₂, less this stack's.", "check_against_measurements": "This method missed its check: for six elements, differences between mean shifts were 0.32 V off, where 0.25 was allowed and predicting no change gives 0.44. That supports a large change's direction, and not its size. The other quantities are unchecked. No measured shift was compared for Nb. No measured shift was compared for Th.", "limits": "There is no silicon channel, gate metal or fixed charge, and the layer was put at the interface by hand. The potentials have no explicit long-range electrostatics. PET-MAD's energies favour large dipoles more than r²SCAN's do, so it probably exaggerates differences between layers. The slab's free faces can set its gap. The melt's height is fixed by an assumed volume for each oxide, which the added thickness mostly repeats.", "note": "This is one small glass. Its step scatters from glass to glass by 0.6 to 1.2 V, depending on the layer, so only the mean of many is a prediction. A state's shares are as the DFT code divides it among the atoms, and another division would give other shares.", "zero_of_the_shifts": "The blank only adds HfO₂ to HfO₂, which should shift nothing, yet its vacuum step lies 0.26 ± 0.05 V from that of the stack with no layer, for an unknown cause. So the zero of these shifts is unsure by about that much, and those from the blank were mostly more negative than the measured ones. This layer's mean shift is negative from the blank and positive from the stack with no layer, so the calculation doesn't show which way it moves a threshold.", "threshold_shift_of_all_cells_V": {"mean": -0.131, "standard_error": 0.058, "cells": 126, "mean_from_the_stack_with_no_layer": 0.15}, "r2SCAN": {"vacuum_step_hafnia_less_silica_eV": -0.755, "slab_gap_eV": 2.366, "highest_filled_state_shares": {"Si": 0.0, "O": 0.95, "Hf": 0.04, "Th": 0.0, "Nb": 0.0}, "lowest_empty_state_shares": {"Si": 0.03, "O": 0.31, "Hf": 0.0, "Th": 0.01, "Nb": 0.65}, "threshold_shift_V": -1.086, "largest_force_left_eV_per_angstrom": 0.08, "dopants": {"Nb": {"effective_coordination_number": 5.12, "oxygen_bond_angstrom": 1.951, "share_of_its_oxygens_on_Si": 0.39, "share_of_its_oxygens_on_Hf": 0.46}, "Th": {"effective_coordination_number": 6.56, "oxygen_bond_angstrom": 2.381, "share_of_its_oxygens_on_Si": 0.27, "share_of_its_oxygens_on_Hf": 0.55}}, "Si_O_Si_bridges": 40, "oxygens_on_one_Si": 16, "O_O_bonds": 0}, "structure_from_the_learned_potentials": {"cell_angstrom": [10.5, 10.5, 30.0], "elements": "Si O O O O Si Si O O O Si O Si O O Si Si O Si Si O O O O O O O Si O O Si O O O O O O O Si O Si Si O O Si O Si O O O O Si O O O O Si O O O Si O O Si O O Si O O Si Si Si O O O O Hf O O Hf Hf O O O O O Hf O O O O O Hf O O O Hf O O O O O O Hf O O Hf Hf Hf O O O O O Hf O O Hf Hf Hf O O Hf O O Hf O O O O Hf Hf O O Hf O Hf O Hf Hf O Hf Hf O Th O O O Nb O O O Nb Nb O O O O Nb O O O O Nb Th O Nb O O O O", "tags": "111110100100100011010101010011010011110010011010100100100001111001011011112111211211121112121122212211112122121221111112222221212122112222122222111111111111111111111111111", "positions_angstrom": [[10.174, 8.162, 14.068], [6.435, 5.851, 15.012], [4.74, 7.966, 12.047], [7.82, 10.328, 12.002], [7.792, 4.577, 12.92], [1.683, 9.349, 5.982], [9.139, 6.932, 9.688], [3.358, 4.165, 8.578], [4.925, 0.256, 5.74], [8.34, 8.129, 10.454], [9.61, 0.079, 6.166], [5.833, 0.377, 8.206], [2.323, 0.731, 10.751], [0.012, 7.313, 8.858], [5.95, 8.423, 5.41], [5.747, 9.278, 8.476], [8.726, 2.748, 9.93], [1.557, 5.142, 10.223], [7.364, 8.308, 6.254], [6.781, 3.676, 12.053], [2.105, 6.207, 7.825], [9.66, 9.225, 15.131], [8.967, 1.576, 5.988], [9.658, 6.008, 10.937], [4.511, 8.769, 7.531], [5.477, 9.036, 10.008], [7.072, 8.589, 7.838], [4.584, 9.181, 5.937], [9.446, 1.852, 11.125], [1.525, 1.511, 11.903], [1.116, 0.447, 8.287], [2.038, 5.535, 15.006], [8.209, 4.13, 6.678], [3.106, 8.949, 5.259], [7.235, 8.003, 13.011], [0.794, 0.852, 16.486], [7.388, 3.44, 10.574], [9.424, 3.946, 15.005], [8.014, 2.541, 6.91], [8.266, 6.064, 8.579], [8.262, 8.738, 12.0], [0.682, 6.831, 7.454], [0.907, 7.991, 6.375], [0.266, 3.845, 12.108], [6.654, 0.598, 12.838], [1.533, 2.036, 8.272], [0.103, 4.713, 10.758], [8.243, 2.182, 8.482], [1.278, 7.878, 14.042], [2.145, 10.183, 7.294], [6.48, 2.259, 6.503], [0.097, 2.216, 12.287], [10.131, 0.107, 7.724], [10.202, 5.732, 6.798], [5.415, 4.641, 11.969], [7.892, 6.78, 6.085], [8.597, 5.654, 7.029], [3.987, 2.076, 7.312], [8.492, 9.428, 5.847], [9.783, 8.628, 12.566], [9.202, 6.188, 17.473], [3.854, 6.261, 10.0], [9.886, 3.837, 9.592], [5.31, 1.259, 6.944], [0.48, 10.253, 5.288], [3.334, 1.768, 9.947], [3.064, 2.584, 8.51], [1.2, 0.025, 9.815], [6.624, 2.228, 12.762], [2.675, 5.5, 9.145], [4.644, 9.434, 11.319], [2.444, 6.774, 14.098], [2.712, 7.249, 17.124], [6.336, 4.105, 18.693], [1.984, 9.32, 22.927], [4.537, 2.882, 20.506], [9.096, 1.181, 20.593], [3.836, 4.767, 17.087], [8.983, 9.32, 22.926], [5.752, 5.235, 17.054], [0.134, 3.837, 19.458], [3.734, 8.994, 24.74], [5.547, 7.324, 16.882], [1.53, 3.283, 16.396], [2.551, 8.14, 19.625], [1.98, 1.348, 22.726], [0.751, 9.366, 19.468], [0.232, 5.261, 21.098], [3.619, 5.396, 21.055], [5.483, 4.069, 22.926], [7.308, 5.32, 21.128], [8.984, 4.072, 22.929], [1.924, 6.478, 20.559], [5.089, 9.414, 18.974], [3.733, 1.301, 24.68], [0.232, 6.554, 24.691], [3.735, 10.433, 23.209], [8.401, 7.596, 17.378], [7.234, 6.552, 24.685], [1.984, 4.072, 22.924], [0.204, 10.466, 21.125], [6.41, 3.27, 16.31], [3.572, 0.458, 20.912], [5.399, 1.038, 20.021], [0.236, 3.742, 24.739], [5.616, 6.415, 19.068], [5.483, 7.848, 24.316], [0.232, 10.435, 23.21], [6.64, 8.155, 18.481], [7.232, 3.742, 24.741], [0.471, 2.534, 20.909], [0.232, 8.996, 24.739], [8.981, 1.348, 22.729], [1.914, 2.564, 18.949], [7.884, 3.017, 17.855], [8.7, 2.978, 19.786], [1.64, 5.277, 18.907], [8.93, 6.669, 20.694], [5.519, 4.878, 20.361], [8.983, 7.848, 24.317], [8.984, 6.6, 22.732], [3.735, 6.552, 24.688], [5.483, 2.597, 24.315], [5.481, 1.347, 22.729], [0.233, 1.302, 24.682], [2.562, 2.172, 20.845], [7.232, 8.994, 24.74], [7.191, 0.469, 20.976], [5.481, 6.595, 22.732], [3.576, 1.692, 15.744], [8.983, 2.597, 24.315], [1.982, 7.849, 24.32], [0.116, 8.674, 17.791], [7.802, 8.104, 20.069], [0.234, 5.187, 23.217], [5.484, 9.319, 22.924], [3.734, 5.186, 23.215], [7.234, 1.301, 24.686], [9.203, 9.803, 16.987], [7.234, 5.184, 23.214], [1.982, 6.6, 22.735], [1.984, 2.597, 24.312], [7.235, 10.435, 23.213], [3.733, 3.743, 24.74], [5.914, 8.248, 14.891], [0.184, 7.733, 20.53], [4.207, 1.42, 18.197], [8.07, 5.164, 16.803], [8.24, 5.283, 14.615], [0.136, 6.001, 16.798], [9.559, 0.207, 18.875], [6.493, 0.11, 14.366], [3.55, 8.847, 17.871], [2.483, 1.677, 17.202], [9.272, 5.603, 18.995], [3.118, 9.884, 11.191], [9.363, 6.732, 14.357], [2.653, 6.039, 12.574], [4.297, 6.18, 11.806], [6.774, 1.436, 18.497], [7.101, 9.606, 16.942], [10.344, 1.859, 13.839], [3.936, 7.305, 14.349], [10.315, 2.368, 15.787], [5.703, 1.122, 16.404], [2.312, 10.222, 18.172], [2.068, 5.483, 16.921], [5.271, 0.132, 12.136], [8.681, 1.455, 16.385], [9.901, 3.281, 17.598], [4.281, 9.542, 16.291]]}, "structure_after_r2SCAN": {"cell_angstrom": [10.5, 10.5, 30.0], "elements": "Si O O O O Si Si O O O Si O Si O O Si Si O Si Si O O O O O O O Si O O Si O O O O O O O Si O Si Si O O Si O Si O O O O Si O O O O Si O O O Si O O Si O O Si O O Si Si Si O O O O Hf O O Hf Hf O O O O O Hf O O O O O Hf O O O Hf O O O O O O Hf O O Hf Hf Hf O O O O O Hf O O Hf Hf Hf O O Hf O O Hf O O O O Hf Hf O O Hf O Hf O Hf Hf O Hf Hf O Th O O O Nb O O O Nb Nb O O O O Nb O O O O Nb Th O Nb O O O O", "tags": "111110100100100011010101010011010011110010011010100100100001111001011011112111211211121112121122212211112122121221111112222221212122112222122222111111111111111111111111111", "positions_angstrom": [[10.372, 7.889, 14.023], [6.671, 5.712, 15.163], [4.754, 7.949, 12.098], [7.973, 10.21, 12.074], [7.856, 4.429, 12.985], [1.683, 9.349, 5.982], [9.159, 6.896, 9.692], [3.358, 4.165, 8.578], [4.925, 0.256, 5.74], [8.381, 8.094, 10.465], [9.61, 0.079, 6.166], [5.833, 0.377, 8.206], [2.386, 0.701, 10.723], [0.012, 7.313, 8.858], [5.95, 8.423, 5.41], [5.747, 9.278, 8.476], [8.74, 2.682, 9.946], [1.506, 5.105, 10.148], [7.364, 8.308, 6.254], [6.824, 3.554, 12.115], [2.105, 6.207, 7.825], [9.926, 8.962, 15.104], [8.967, 1.576, 5.988], [9.65, 5.952, 10.933], [4.511, 8.769, 7.531], [5.495, 8.966, 9.993], [7.072, 8.589, 7.838], [4.584, 9.181, 5.937], [9.497, 1.774, 11.11], [1.603, 1.511, 11.853], [1.116, 0.447, 8.287], [2.165, 5.108, 14.93], [8.209, 4.13, 6.678], [3.106, 8.949, 5.259], [7.358, 7.85, 13.022], [0.965, 0.541, 16.462], [7.396, 3.321, 10.623], [9.56, 3.665, 15.02], [8.014, 2.541, 6.91], [8.266, 6.064, 8.579], [8.389, 8.618, 12.032], [0.682, 6.831, 7.454], [0.907, 7.991, 6.375], [0.269, 3.786, 12.1], [6.756, 0.46, 12.85], [1.533, 2.036, 8.272], [0.098, 4.66, 10.752], [8.243, 2.182, 8.482], [1.468, 7.527, 13.989], [2.145, 10.183, 7.294], [6.48, 2.259, 6.503], [0.158, 2.147, 12.261], [10.131, 0.107, 7.724], [10.202, 5.732, 6.798], [5.468, 4.529, 12.02], [7.892, 6.78, 6.085], [8.597, 5.654, 7.029], [3.987, 2.076, 7.312], [8.492, 9.428, 5.847], [9.92, 8.416, 12.556], [9.472, 5.903, 17.476], [3.828, 6.212, 10.093], [9.867, 3.789, 9.596], [5.31, 1.259, 6.944], [0.48, 10.253, 5.288], [3.377, 1.742, 9.91], [3.064, 2.584, 8.51], [1.25, -0.009, 9.799], [6.722, 2.096, 12.835], [2.675, 5.5, 9.145], [4.692, 9.37, 11.32], [2.527, 6.312, 13.974], [2.925, 6.946, 16.921], [6.604, 3.78, 18.717], [2.385, 9.047, 22.889], [4.845, 2.565, 20.516], [9.493, 0.9, 20.571], [4.098, 4.509, 17.053], [9.383, 9.047, 22.888], [6.004, 4.974, 17.114], [0.448, 3.559, 19.444], [4.135, 8.72, 24.702], [5.582, 7.152, 16.979], [1.788, 2.944, 16.327], [2.919, 7.78, 19.444], [2.38, 1.074, 22.688], [1.098, 9.082, 19.359], [0.624, 4.986, 21.058], [4.004, 5.151, 20.998], [5.884, 3.795, 22.888], [7.705, 5.051, 21.1], [9.385, 3.798, 22.891], [2.284, 6.181, 20.504], [5.396, 9.156, 18.89], [4.134, 1.028, 24.642], [0.633, 6.28, 24.653], [4.136, 10.159, 23.171], [8.644, 7.294, 17.359], [7.634, 6.278, 24.647], [2.385, 3.798, 22.886], [0.648, 10.206, 21.056], [6.658, 3.033, 16.319], [3.943, 0.121, 20.89], [5.764, 0.736, 20.035], [0.637, 3.469, 24.701], [6.052, 6.109, 19.048], [5.884, 7.574, 24.278], [0.633, 10.161, 23.172], [6.961, 7.898, 18.476], [7.633, 3.469, 24.703], [0.806, 2.272, 20.902], [0.633, 8.722, 24.701], [9.382, 1.075, 22.691], [2.181, 2.258, 18.897], [8.186, 2.746, 17.831], [9.039, 2.673, 19.746], [1.956, 4.993, 18.833], [9.295, 6.441, 20.667], [5.9, 4.581, 20.388], [9.383, 7.575, 24.279], [9.385, 6.326, 22.694], [4.135, 6.278, 24.65], [5.883, 2.323, 24.277], [5.882, 1.074, 22.692], [0.634, 1.028, 24.644], [2.893, 1.811, 20.778], [7.632, 8.72, 24.702], [7.574, 0.187, 20.95], [5.882, 6.322, 22.694], [3.825, 1.402, 15.743], [9.384, 2.323, 24.277], [2.383, 7.576, 24.282], [0.37, 8.386, 17.734], [8.136, 7.857, 20.057], [0.634, 4.913, 23.179], [5.885, 9.045, 22.886], [4.135, 4.912, 23.177], [7.635, 1.027, 24.649], [9.491, 9.576, 16.941], [7.634, 4.91, 23.176], [2.383, 6.326, 22.697], [2.384, 2.323, 24.274], [7.635, 10.161, 23.175], [4.134, 3.469, 24.702], [6.043, 7.988, 14.872], [0.573, 7.465, 20.472], [4.456, 1.146, 18.196], [8.323, 4.874, 16.857], [8.442, 5.034, 14.675], [0.383, 5.72, 16.761], [9.896, -0.079, 18.849], [6.583, -0.131, 14.344], [3.912, 8.44, 17.749], [2.753, 1.316, 17.202], [9.604, 5.34, 18.998], [3.185, 9.876, 11.191], [9.549, 6.479, 14.33], [2.625, 5.689, 12.42], [4.355, 6.091, 11.918], [7.044, 1.163, 18.478], [7.366, 9.318, 16.868], [10.482, 1.698, 13.802], [4.129, 6.66, 14.044], [10.598, 2.11, 15.774], [5.954, 0.873, 16.416], [2.648, 9.884, 18.053], [2.307, 5.176, 16.855], [5.399, 0.071, 12.073], [8.908, 1.215, 16.398], [10.197, 3.035, 17.562], [4.486, 9.28, 16.136]]}, "run_times": ["melt and quench of 2 cells with the learned potential PET-MAD, 64 runs (171 atoms): 2,318 to 5,538 s each on 4 vCPUs (AMD EPYC, Intel Xeon).", "r²SCAN relaxation, 128 runs (171 atoms): 137 to 704 s each on 16 vCPUs (AMD EPYC, Intel Xeon).", "HSE06 single point, 4 runs (171 atoms): 494 to 1,164 s each on 16 vCPUs (AMD EPYC, Intel Xeon)."]}